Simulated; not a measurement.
{"formula": "GaAlF6", "space_group": "R-3", "property": "lattice thermal conductivity", "of": {"temperature_K": 300}, "method": {"name": "the phonons' Boltzmann equation with three-phonon, four-phonon and isotope scattering, and wave-like tunnelling between branches, on forces from r²SCAN", "program": "The DFT code, phono3py 4.13 and FourPhonon 1.3, with our own scripts for the force constants", "known_error": "In our test of r²SCAN near 300 K on 44 crystals that are bonded in three dimensions, it lay typically 13% above single crystals' measured values and 50% above polycrystals', and one in ten was off by a factor of 2."}, "notes": ["Ga and Al are ordered here on sites with like surroundings, over which a real sample may mix them at random. The conductivity is the ordered model's. Scattering by disorder is left out, so the disordered alloy's may be several times lower, above all where it mixes unlike masses.", "The conductivity is a mean over directions, for the perfect lattice as it is at 0 K, whether or not that survives to this temperature.", "The force constants were fitted to the forces in 170 randomly displaced supercells, with Born charges found by perturbation theory with r²SCAN.", "The strongest bonds set the cubic forces' share, which says little of a loosely held atom.", "The carriers' medians are weighted by the heat that each mode carries, and that of the free path needn't be the product of the other two. These medians follow whichever modes still carry the heat, so more scattering can raise them.", "Branches are counted from the lowest at each wavevector.", "The phonons' mesh has 1,089 wavevectors, and a listed mode's share of the heat is that of all its equivalent wavevectors together. The modes nearest Γ also stand for the longer waves that the mesh misses, so their shares, and those of the lowest frequencies, depend on the mesh.", "Tunnelling between branches is in the conductivity, and is left out of the shares of the heat and of the medians.", "Wavevectors q are in the reciprocal axes of the conventional cell.", "The remaining notes are on the crystal's structure and ground state.", "The gap of a halide in r²SCAN is typically 25 to 35% too narrow, by our tests."], "values": {"conductivity_W_per_m_K": 12, "conductivity_by_axis_W_per_m_K": {"a": 11, "b": 11, "c": 15}, "isotopically_pure_conductivity_W_per_m_K": 12, "conductivity_in_100_nm_grains_W_per_m_K": 9.0, "conductivity_by_axis_within_one_100_nm_grain_W_per_m_K": {"a": 8.2, "b": 8.2, "c": 11}, "frequency_below_which_heat_is_carried_in_100_nm_grains_cm-1": {"50%": 114, "90%": 307}, "percent_of_heat_by_the_lowest_three_branches_in_100_nm_grains": 70, "lattice_thermal_diffusivity_mm2_per_s": 4.3, "isochoric_heat_capacity_MJ_per_m3_K": 2.9, "heat_carriers": {"median_free_path_nm": 24, "median_speed_km_per_s": 3.4, "median_lifetime_ps": 6.3, "percent_of_heat_capacity_that_carries_half_the_heat": 2.4}, "frequency_below_which_heat_is_carried_cm-1": {"50%": 95, "90%": 256}, "percent_of_heat_by_frequency_cm-1": {"0 to 50": 20, "50 to 100": 33, "100 to 150": 23, "150 to 200": 8, "200 to 250": 6, "250 to 300": 3, "300 to 350": 2, "350 to 400": 1, "over 400": 5}, "percent_of_heat_by_branch": {"1": 32, "2": 28, "3": 18, "4": 2, "5": 3, "6": 2, "7 to 24": 15}, "modes_that_carry_the_most_heat": [{"branch": 2, "at": "q = (1/11, 0, 0)", "equivalent_wavevectors": 6, "frequency_cm-1": 30, "speed_km_per_s": 4.9, "lifetime_ps": 50, "percent_of_heat": 4.1}, {"branch": 1, "at": "q = (1/11, 0, 0)", "equivalent_wavevectors": 6, "frequency_cm-1": 27, "speed_km_per_s": 4.8, "lifetime_ps": 47, "percent_of_heat": 3.7}, {"branch": 3, "at": "q = (1/11, 0, 0)", "equivalent_wavevectors": 6, "frequency_cm-1": 40, "speed_km_per_s": 6.5, "lifetime_ps": 19, "percent_of_heat": 2.7}, {"branch": 2, "at": "q = (0, 1/11, 1/3)", "equivalent_wavevectors": 6, "frequency_cm-1": 42, "speed_km_per_s": 4.5, "lifetime_ps": 35, "percent_of_heat": 2.5}, {"branch": 3, "at": "q = (0, 0, 1/3)", "equivalent_wavevectors": 2, "frequency_cm-1": 56, "speed_km_per_s": 6.3, "lifetime_ps": 31, "percent_of_heat": 2.0}, {"branch": 1, "at": "q = (1/11, 0, 1/3)", "equivalent_wavevectors": 6, "frequency_cm-1": 34, "speed_km_per_s": 3.1, "lifetime_ps": 43, "percent_of_heat": 1.4}, {"branch": 1, "at": "q = (0, 1/11, 1/3)", "equivalent_wavevectors": 6, "frequency_cm-1": 37, "speed_km_per_s": 3.4, "lifetime_ps": 34, "percent_of_heat": 1.4}, {"branch": 3, "at": "q = (1/11, 0, 1/3)", "equivalent_wavevectors": 6, "frequency_cm-1": 68, "speed_km_per_s": 5.8, "lifetime_ps": 11, "percent_of_heat": 1.3}], "heat_capacity_weighted_anharmonic_linewidth_percent_of_frequency": 1.5, "cubic_forces_at_classical_thermal_displacements_percent_of_harmonic": 16, "four_phonon_percent_of_heat_carrying_phonons_scattering": 6, "tunnelling_percent_of_conductivity": 3}, "structure": {"cell": {"a": 4.903, "c": 12.792}, "sites": [["Ga", "3a", 0, 0, 0], ["Al", "3b", 0, 0, 0.5], ["F", "18f", 0.0082, 0.3986, 0.2481]], "relaxed_in": "r²SCAN", "starting_structure": "a calculated one from the Alexandria database"}, "ground_state": {"method": "r²SCAN", "program": "dft", "energy_above_hull_meV_per_atom": 4, "magnetic_order": "none"}, "notes_on_the_results": {"notes": ["The conductivity would be 7% higher without four-phonon scattering, and 1% lower in the relaxation-time approximation.", "Our own correction for the longest sound waves, which phono3py's mesh samples poorly, gives 9% of the conductivity.", "The grains' walls are taken to scatter every phonon. The conductivity in grains includes 0.36 W/(m K) of tunnelling, which was calculated again with the walls' scattering added to the modes' widths. The values by axis within one grain include tunnelling.", "By the fitted force constants, the lowest optical mode at Γ is 137 cm⁻¹, with 100% of its kinetic energy on F; and the lowest mode of the waves that double the cell, at q = (0, 1/2, 1), is 100 cm⁻¹, with 45% of its kinetic energy on F, 41% on Ga and 14% on Al. A mode can be low because its atoms are heavy, so these shares needn't show which atom is held most loosely.", "A separate calculation of its harmonic spectrum, by frozen waves, found no imaginary mode at its own wavevectors."]}, "run_times": {"this_property": ["Drawing of randomly displaced supercells: 2 s on 4 vCPUs (Intel Xeon).", "r²SCAN single point, 174 runs: from 6 s (24 atoms, 12 k-points) to 21 s (40 atoms, 12 k-points) on 4 vCPUs (AMD EPYC), summing to 36 min.", "r²SCAN DFPT permittivity and Born charges with their ground state (8 atoms, 100 k-points, further k-points of its own for the field's response): 11 s on 4 vCPUs (AMD EPYC).", "phono3py and FourPhonon, phonon Boltzmann transport with three-phonon scattering and randomly sampled four-phonon processes, after a fit of force constants to given forces (8 atoms, 1,089 three-phonon q-points): 3.0 min on 16 vCPUs (AMD EPYC).", "Together these used 3.2 vCPU-hours."]}}